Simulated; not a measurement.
{"formula": "Ni2Mn3O8", "space_group": "Pmn2_1", "property": "refractive index and optical absorption", "method": {"name": "r²SCAN+U by independent particles, moved to HSE06's gap, without excitons, local fields, phonons or spin–orbit coupling", "program": "dft", "known_error": "We have no test on magnets, and in our tests on 54 other crystals with direct gaps over 1.2 eV, it missed the refractive index measured below the gap by 3% on average."}, "notes": ["In a magnet one shift for all transitions is crude, and those within an ion's own shell, which colour many such crystals, are missing.", "The onsets share the error of HSE06's gap. In our tests on 44 magnetic insulators of 3d metals, HSE06 missed the measured gap, mostly an edge of absorption, by 0.7 eV on average, and was usually too wide.", "Coordinates of k are in the reciprocal axes of the conventional cell.", "The remaining notes are on the crystal's structure and ground state.", "In our tests on oxides, the gap in r²SCAN with a U missed measured ones by 0.5 eV on average, and was about as often too wide as too narrow.", "r²SCAN+U can choose the wrong magnetic order, or give one to a crystal that really has none."], "caution": "The crystal's structure or ground state is in some doubt; see the notes after the results.", "structure": {"cell": {"a": 5.698, "b": 4.888, "c": 9.315}, "sites": [["Ni", "2a", 0, 0.1868, 0], ["Ni", "2a", 0, 0.2104, 0.4096], ["Mn", "2a", 0, 0.7948, 0.7204], ["Mn", "4b", 0.2397, 0.6973, 0.2159], ["O", "2a", 0, 0.1227, 0.6129], ["O", "2a", 0, 0.4626, 0.8256], ["O", "2a", 0, 0.563, 0.3257], ["O", "2a", 0, 0.8381, 0.1065], ["O", "4b", 0.2263, -0.012, 0.8377], ["O", "4b", 0.235, 0.6244, 0.6099]], "relaxed_in": "r²SCAN+U (U = 2.4 eV on Ni and 1.7 eV on Mn)", "starting_structure": "a guess, made by putting other elements into another crystal's structure, and relaxing or resizing it with learned potentials"}, "values": {"refractive_index_at_long_wavelengths": 2.46, "electronic_permittivity": 6.03, "refractive_index_at_589_nm": 2.61, "refractive_index_at_589_nm_by_polarisation": {"along a": 2.63, "along b": 2.7, "along c": 2.51}, "birefringence_at_long_wavelengths": 0.161, "birefringence_at_589_nm": 0.191, "abbe_number": 11, "onset_of_direct_absorption_at_1_per_μm_eV": 3.17, "onset_above_band_gap_eV": 0.21, "onset_of_direct_absorption_at_10_per_μm_eV": 3.4, "direct_absorption_at_589_nm_per_μm": 0, "efficiency_of_an_ideal_solar_cell_0.5_μm_thick_by_direct_absorption_percent": 3.1}, "ground_state": {"method": "r²SCAN+U", "program": "dft", "energy_above_hull_meV_per_atom": 35, "magnetic_order": "ferrimagnetic"}, "notes_on_the_results": {"notes": ["Every transition is moved up by 1.07 eV, which makes the least direct gap 3.03 eV, as in HSE06. The band gap in HSE06 is 2.95 eV, and without phonons nothing is absorbed between the two.", "The transition across r²SCAN+U's least direct gap, at a point near k = (0.44, 0.5, 0), is weak: its Kane energy 2|p|²/m is 0.03 eV, as a mean over polarisations (0.07 along a, 0.00 along b and 0.01 along c). That is summed over the 2 transitions within about 0.03 eV of the lowest. The first transition at that point whose mean Kane energy is 1 eV or more lies 1.90 eV higher.", "The polarisations' onsets lie close together: their spread, from where one reaches 1 per μm to where all do, is 0.07 eV.", "Up to 10 eV, the mean ε₂, smoothed by 0.1 eV, has peaks of 8.6 at 5.1 eV and 8.6 at 5.8 eV.", "Sunlight (AM1.5G) offers 2.1 mA/cm² above the band gap of 2.95 eV, of which a film 500 nm thick on a mirror, with no reflection at its front, absorbs 1.3 by direct transitions. With only the radiative loss of a perfect absorber with that gap, a film's efficiency would be 3.1%.", "The remaining notes are on the crystal's structure and ground state.", "Another structure of this formula, one from OQMD in space group C2/m, lies 6 meV per atom below the crystal."]}, "run_times": {"this_property": ["HSE06 single point with band energies (26 atoms, 32 k-points, bands at 6 k-points, spin-polarised): 2.3 min on 16 vCPUs (AMD EPYC).", "r²SCAN+U single point with independent-particle optics (26 atoms, 144 k-points, 72-point k-mesh for the optics, 248 bands, k·p interpolation between the k-points, spin-polarised): 1.8 min on 16 vCPUs (AMD EPYC).", "r²SCAN+U single point with independent-particle optics (26 atoms, 144 k-points, 1 k-point for the optics, 85 empty bands, spin-polarised): 2.1 min on 16 vCPUs (AMD EPYC).", "Together these used 99 vCPU-minutes."]}}